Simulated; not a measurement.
{"formula": "MgHgSe2", "space_group": "P3m1", "property": "point defect", "of": {"defect": "Se on Hg's site"}, "method": {"name": "HSE06 supercell at one k-point, with the atoms held where r²SCAN+rVV10 left them after a search in PBEsol, and corrected for its size", "program": "VASP 6.6.1, with our DFT code for the band gap and the permittivities, and pydefect 0.10.1 for the correction"}, "notes": ["Charges from +4 to 0 were calculated, in a supercell of 48 atoms whose images lie 11.0 Å apart. There, at one mean-value k-point, away from Γ, VASP relaxed 18 defect structures with PBEsol, and then, with r²SCAN+rVV10, the best at each charge that the defect held. A relaxation stops, often at its first step in the second functional, once it is predicted to gain under 4 meV more in the first or 8 meV in the second, and that gain is counted. One that runs out of steps may have up to 50 meV left. The size correction (after Kumagai and Oba) uses a static permittivity of 10.8 to 13.1 by axis.", "Only the nearest neighbours are listed, so longer bonds may be left out.", "The remaining notes are on the crystal's structure and ground state.", "Without spin–orbit coupling, a narrow gap in r²SCAN+rVV10 of a compound of Sb, Te, Hg or Tl can be too wide as well as too narrow."], "caution": "Some of these results are doubtful; see the notes after them.", "values": {"host_band_gap_eV": 1.15, "stable_charges": [2, 1, 0], "further_charges_may_be_stable": true, "transition_levels": [{"charges": "+2/+1", "above_valence_band_eV": 0.38, "below_conduction_band_eV": 0.77}, {"charges": "+1/0", "above_valence_band_eV": 0.45, "below_conduction_band_eV": 0.69}]}, "structure": {"cell": {"a": 4.279, "c": 6.94}, "sites": [["Mg", "1a", 0, 0, 0], ["Hg", "1b", "1/3", "2/3", 0.4892], ["Se", "1a", 0, 0, 0.6283], ["Se", "1b", "1/3", "2/3", 0.106]], "relaxed_in": "r²SCAN+rVV10", "starting_structure": "a calculated one from the Open Quantum Materials Database"}, "ground_state": {"method": "r²SCAN+rVV10", "program": "our DFT code", "energy_above_hull_meV_per_atom": 38, "magnetic_order": "none"}, "notes_on_the_results": {"notes": ["VASP then ran HSE06 on three of the defect's structures and on the perfect cell, with the atoms held. Those are the states that were stable in r²SCAN or might become so, and the hybrid hasn't tested any other charge. The valence-band top is the perfect cell's highest level, moved by r²SCAN's step from its k-point to the true top, and the gap of 1.1 eV is HSE06's by our DFT code. These values leave out spin–orbit coupling, which narrows the ground state's gap by 0.09 eV.", "As the Fermi level rises through the gap, the defect's charge goes from +2 to +1, then 0. (+2/+1) lies 0.38 eV above the valence-band top and 0.77 eV below the conduction-band bottom. (+1/0) lies 0.45 eV above the valence-band top and 0.69 eV below the conduction-band bottom. No negative state was found to be stable in the gap.", "Counting from the valence-band top, the study from r²SCAN+rVV10's energies, in the same gap, has (+2/+1) at 0.29 eV; (+1/0) at 0.48 eV.", "At a charge of +2, it has 4 Se at 2.45 to 2.87 Å, where Hg had 4 Se at 2.65 Å. At a charge of +1, with one unpaired electron and 79% of the atoms' spin on two Se, it has 3 Se at 2.48 to 2.76 Å, where Hg had 4 Se at 2.65 Å (of which 1 Se is now 3.06 Å away), and lies 0.6 Å off the site. At a charge of 0, it has 3 Se at 2.52 to 2.68 Å, where Hg had 4 Se at 2.65 Å (of which 1 Se is now 3.40 Å away), and lies 0.9 Å off the site.", "No run was made at a negative charge, since the search stops where PBEsol shows no level of the defect's own for more electrons, so such a state isn't ruled out.", "The charge +1 is stable by only 0.04 eV, which is within this method's error, so it may not be stable at all.", "Another form of this crystal is 3 meV per atom lower, so this one may be unstable to a distortion that this supercell can't hold."], "on_the_method": {"known_error": "This sort of defect wasn't checked systematically, but donors' levels deeper than 0.1 eV were 0.3 eV from measured ones on average, and anion vacancies' 0.5 eV."}}, "run_times": {"this_property": ["Our DFT code, r²SCAN single point, 2 runs (4 atoms): 5 s (108 k-points) and 10 s (450 k-points) on 4 vCPUs (AMD EPYC).", "Our DFT code, r²SCAN single point with band energies, 2 runs (4 atoms, 243 k-points): 5 s (bands at 4 k-points) and 13 s (bands at 173 k-points) on 4 vCPUs (AMD EPYC).", "Our DFT code, HSE06 single point (4 atoms, 196 k-points): 22 s on 16 vCPUs (AMD EPYC).", "Our DFT code, r²SCAN single point with band energies (4 atoms, 240 k-points, bands at 4 k-points): 7 s on 4 vCPUs (AMD EPYC).", "Our DFT code, r²SCAN DFPT Γ-point phonons, permittivity and Born charges with their ground state (4 atoms, 450 k-points, further k-points of its own for the field's response): 26 s on 16 vCPUs (AMD EPYC).", "pydefect, finite-size charge corrections, 17 runs: 2 s each on 4 vCPUs, summing to 34 s.", "Its runs, timed or not, include those on the perfect crystal, and the semilocal search for the defect's structures."]}}